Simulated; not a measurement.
{"formula": "SrGa4O7", "space_group": "C2/c", "property": "barrier to an ion's migration", "of": {"ion": "Sr", "charge": 2, "mechanism": "interstitial", "path": "the easiest"}, "method": {"name": "HSE06 in a supercell, on paths from nudged elastic bands in the learned potential PET-MAD", "program": "The DFT code, with UPET 0.3.1 and ASE 3.30 for the paths", "known_error": "In our tests on 21 barriers of charged defects in insulators, nearly all of them vacancies, HSE06 missed the measured one by 0.16 eV on average and was too low in 17, where r²SCAN missed by 0.13 eV."}, "notes": ["The barrier is the least energy, above the lowest form of one isolated interstitial, at which the hops that were found join into an endless path. The energy to make the interstitial, its binding to other defects, and zero-point motion are left out.", "The potential's own values, the hops' lengths and the size corrections come from structures that the learned potential PET-MAD relaxed and DFT didn't. The potential was trained on r²SCAN, and has no notion of charge.", "Each energy has its own size correction, for the strain between the defect and its periodic copies, which the potential finds in a cell of 288 atoms. By a sum over point charges, the charge's interaction with its copies makes the barrier too high by about 0.8 eV divided by the static permittivity, which wasn't calculated.", "HSE06 samples the supercell's whole zone with one special k-point.", "Fixed settings of the search for hops, unless a run says otherwise: BFGS relaxes the defect's forms to 0.015 eV/Å or for 150 steps, whichever comes first. A band starts with 5 to 9 images between its ends, and has springs of 1 eV/Å² and the improved tangent. FIRE moves it to 0.3 eV/Å or for 25 steps, and then, with its top image climbing and looser limits for the others, to 0.04 eV/Å or for 80 steps. A band that passes a resting place is split there. A top image that hasn't settled is then moved on its own, by BFGS. A hop is given up if its ends relax to other places, if over 0.12 eV/Å is left on its top image, or if an atom jumps over 2.2 Å between images. In a larger cell BFGS relaxes each form and saddle to 0.01 eV/Å or for 110 steps, with a saddle kept from moving along its band. Any band still running 120 minutes into the search is stopped, and so is any relaxation at 180 minutes.", "Fixed settings of DFT's correction of a hop: it takes up to 10 quasi-Newton steps, which start from the potential's force constants and move no atom over 0.2 Å. They end once the next is predicted to change the energy by under 0.02 eV, or 0.06 after the last that is allowed, and that change is added. A saddle whose first forces reach 0.15 eV/Å (rms) is also tested by a step off it, if any step is left. HSE06 takes its own such steps after the semilocal functional's, from that one's geometry and force constants wherever it has settled the cell.", "The remaining notes are on the crystal's structure and ground state.", "The gap in r²SCAN is typically 20 to 30% too narrow, by our tests."], "caution": "Some of these results are doubtful; see the notes after them.", "structure": {"cell": {"a": 13.488, "b": 9.215, "c": 5.713, "beta": 105.82}, "sites": [["Sr", "4e", 0, 0.1867, 0.25], ["Ga", "8f", 0.1195, 0.4396, 0.7596], ["Ga", "8f", 0.1684, 0.0881, 0.797], ["O", "4e", 0, 0.4651, 0.25], ["O", "8f", 0.1162, 0.0455, 0.0528], ["O", "8f", 0.1205, 0.2576, 0.6466], ["O", "8f", 0.1887, 0.4375, 0.0947]], "relaxed_in": "r²SCAN", "starting_structure": "a measured one from the Crystallography Open Database"}, "values": {"barrier_eV": 0.5, "path_crosses_the_crystal": "along [101]", "hops_calculated_in_DFT": [{"between": "two like interstitial sites", "atoms_move_by_Å": [2.99, 2.99], "saddle_above_the_lowest_form_eV": 0.5}, {"between": "two like interstitial sites", "atoms_move_by_Å": [3.7, 2.99], "saddle_above_the_lowest_form_eV": 0.51}, {"between": "two like interstitial sites", "atoms_move_by_Å": [3.7, 3.7], "saddle_above_the_lowest_form_eV": 0.51}], "neighbours_of_the_ion_that_moves_farthest": {"at_the_limiting_saddle": "4 O at 2.31 to 2.67 Å, 2 more O at 2.72 to 3.02 Å and 7 Ga at 3.06 to 3.53 Å", "nearest_other_atom_there": "O at 3.39 Å", "nearest_O_there_had_they_not_moved": "2.13 to 2.77 Å"}, "size_correction_in_the_barrier_eV": -0.13, "by_the_learned_potential_alone": {"barrier_eV": 0.56, "energies_along_the_limiting_hop_without_size_correction_eV": [0.0, 0.26, 0.6, 0.69, 0.54, 0.24, 0.01], "limiting_hop_bows_by_Å": 0.5}}, "ground_state": {"method": "r²SCAN", "program": "dft", "energy_above_hull_meV_per_atom": 4, "magnetic_order": "none"}, "notes_on_the_results": {"notes": ["The supercell has 48 atoms and repeats every 8.9 Å, with the crystal's lattice held. The interstitial is made by adding Sr²⁺, against a uniform background charge, so no polaron goes with it. The lattice is r²SCAN's, and HSE06's own could give another barrier. The potential has no notion of charge, so its own energies may be those of another charge.", "As the potential relaxes it, without DFT, the interstitial is at (0.27, 0.74, 0.07), with 5 O at 2.38 to 2.68 Å, 2 more O at 2.82 to 2.95 Å and 6 Ga at 2.99 to 3.37 Å.", "The path also needs 1 other kind of hop, with a lower saddle, which this calculation left to the potential.", "For comparison, r²SCAN by the DFT code puts the limiting saddle 0.48 eV above the same form of the interstitial, with the same correction for the cell's size, where HSE06 has 0.50.", "On the interstitial as r²SCAN had relaxed it, HSE06 found forces of 0.06 eV/Å (rms), so small that the gain from relaxing was only estimated. On the saddle as r²SCAN had relaxed it, HSE06 found forces of 0.07 eV/Å (rms), and took 1 step, which moved atoms by up to 0.09 Å.", "In the supercell the potential has 0.69 eV for the saddle that limits its own easiest path, and on the same structures, with no atom moved, a second potential, PET-OMat, has 0.81 eV.", "The search follows a limited number of forms and hops, and can miss a lower path. Of 10 candidate hops, 8 were followed to a saddle."]}, "run_times": {"this_property": ["HSE06 single point, 8 runs: from 12 s (24 atoms, 9 k-points) to 23 s (49 atoms, 1 k-point, charged cell) on 16 vCPUs (AMD EPYC), summing to 2.7 min.", "r²SCAN single point, 12 runs: from 6 s (24 atoms, 9 k-points) to 13 s (49 atoms, 1 k-point, charged cell) on 4 vCPUs (AMD EPYC), summing to 2.1 min.", "The learned potential PET-MAD, relaxations and nudged elastic bands for an interstitial's hops (49 atoms, at least 8 paths, minima and saddles relaxed again with 289 atoms): 24 min on 16 vCPUs (AMD EPYC).", "The learned potential PET-MAD, finite-difference Hessian to precondition DFT's steps, 4 runs (49 atoms): 34 to 55 s each on 4 vCPUs (AMD EPYC), summing to 3.0 min.", "Together these used 7.4 vCPU-hours."]}}